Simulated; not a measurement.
{"step": "NO* → N* + O*", "face": "tetragonal MoSi₂(112)", "about": "Part of a network of reactions for the thermal atomic layer deposition of MoSi2 on itself. The slab was cut from the crystal at rev-vdW-DF2's lattice (a = 3.215, c = 7.867 Å), and is 8.3 Å thick, with its lowest 57% of atoms held and Si outermost. In rev-vdW-DF2 it had the lowest surface energy of 19 endings of 9 low-index faces that aren't polar, each in its smallest cell, at chemical potentials midway between those of the film's equilibria with its two neighbouring solids. In rev-vdW-DF2's tests of this slab with Cl, CO and an adatom, a finer k-mesh than the energies' moved an energy of adsorption by up to 0.02 eV (1.8%), a wider cell (where the site was the same) by 0.03 eV (2.3%), and more held layers by 0.09 eV (7.4%), where the percentages are of those energies' mean size. Its outer atoms shift off their symmetric places, in patterns that lie within 0.02 eV a cell of one another. The film is taken to be this form of the crystal, though it may grow in another, or be amorphous.", "method": "Plane-wave PAW DFT in our DFT code. rev-vdW-DF2 made the structures and vibrations, from starts that learned potentials proposed, and r²SCAN+rVV10, optB88-vdW and RPBE are single points on those structures. optB88-vdW is close kin to rev-vdW-DF2, so their agreement shows little, and RPBE has no dispersion, so it binds large fragments too weakly. A star marks what is adsorbed. Each fragment is alone in its cell on a clean face, where a film that grows is crowded and rough. Energies are electronic, with no zero-point energy unless they say so. The slab is Mo24Si60, with its lowest 48 atoms held, in a cell of 1.24 nm² by 22.5 Å, with a dipole correction. Its k-mesh is 2×2 shifted for structures and 3×3 for energies, which are extrapolated from a Gaussian smearing of 0.2 eV. Each energy had a search for lower electronic states. rev-vdW-DF2's also tested for a magnet, and the other methods have spin only where it found one. Wavenumbers are with the slab held still, so by the reduced mass the stretch of a bond to one of its atoms is too low, by up to about half where that atom is much the lighter. Reactants and products are each at their lowest found, and apart, from runs that aren't among those timed here. Atoms count as bonded within 1.22 times the sum of their covalent radii plus 0.1 Å, and hollows of different stacking aren't told apart.", "search": "The learned potential PET-MAD began 18 scans and 40 guesses with the bonds half made, and refined the lowest, which it also tried at 24 other places. Another learned potential climbed from 32 copies of the lowest tops. DFT tried 3 of the lowest paths, and a lower one may exist. Moves between sites and conformers are taken to be faster than the step. One calculator jumped between all these structures, which is the likely cause of any warning on its trajectory's energy.", "known_errors": ["Against 15 barriers of small molecules on Ru, Rh, Ir and NiAl, derived from measurements (three are those of functionals that match molecular beams, one of them RPBE), the mean absolute error was 0.41 eV (46% of the mean size) in rev-vdW-DF2, 0.50 (55%) in r²SCAN+rVV10, 0.35 (39%) in optB88-vdW and 0.16 (18%) in RPBE. On average rev-vdW-DF2 put the 7 from the gas 0.56 eV (77%) too low, the 5 splittings on the surface 0.29 eV (31%) too low and the 3 recombinations 0.28 eV (22%) too high. In rev-vdW-DF2, 29 differences between them of over 0.2 eV (0.87 on average) were 58% off, and 86% had the right sign. So rev-vdW-DF2 missed our pass mark (0.2 eV and 25%, with differences under 50% off and 85% right in sign). RPBE met it. Trends between faces are barely tested. No measured case had a halogen, a precursor or a large ligand, or was on Mo or a silicide.", "A random 162 steps were searched again on PET-MAD alone, about three times as hard and from another seed. In rev-vdW-DF2 its top was over 0.1 eV lower (about 14% of a typical barrier) in 24, and that much higher in 11. Only 10 of the lower ones were converged saddles that lead to the products, and those were at most 0.5 eV lower.", "As a test of the program alone, VASP made r²SCAN+rVV10 single points on the same structures for 1099 steps of smaller fragments without spin. Its barriers differed from our DFT code's by a mean 0.004 eV (0.6% of their mean size), and by at most 0.03."], "outcome": "The top is a saddle that was converged on DFT's forces, with a negative curvature along its mode. DFT relaxations from its two sides gave the structures before and after it. Those could stop at 0.05 eV/Å, so either may be a shelf and no true minimum.", "top_above_the_reactants_eV": {"rev-vdW-DF2": 0.16, "r²SCAN+rVV10": 0.19, "optB88-vdW": 0.12, "RPBE": 0.15, "range": "0.07 eV, 45% of their mean size (0.07 eV without RPBE)"}, "reaction_energy_eV": {"rev-vdW-DF2": -2.68, "r²SCAN+rVV10": -2.84, "optB88-vdW": -2.75, "RPBE": -2.53, "range": "0.31 eV, 11% of their mean size (0.16 eV without RPBE)", "signs": "agree"}, "rates": {"about": "By transition-state theory, at kT/h over the highest in free energy of the top and the two sides, with no tunnelling, diffusion or count of equivalent paths. Where two fragments meet, a constant is per site, and is to be multiplied by both coverages. The adsorbate's atoms vibrate harmonically on a rigid slab, with imaginary modes and those under 50 cm⁻¹ raised to that, which understates the entropy of what is loosely bound.", "°C": [200, 300, 400], "forward": {"rev-vdW-DF2_zero_point_change_to_the_top_eV": -0.04, "rev-vdW-DF2_prefactor_over_the_top_at_300_°C_per_s": "1.1e+13", "log10_rate_constant_per_s": {"rev-vdW-DF2": [11.7, 12.0, 12.2], "r²SCAN+rVV10": [11.3, 11.7, 11.9], "optB88-vdW": [12.1, 12.3, 12.5], "RPBE": [11.8, 12.1, 12.3], "range": [0.8, 0.6, 0.6], "range_without_RPBE": [0.8, 0.6, 0.6]}}, "backward": {"rev-vdW-DF2_zero_point_change_to_the_top_eV": -0.04, "rev-vdW-DF2_prefactor_over_the_top_at_300_°C_per_s": "1.4e+13", "log10_rate_constant_per_s": {"rev-vdW-DF2": [-16.7, -11.4, -7.7], "r²SCAN+rVV10": [-18.8, -13.2, -9.2], "optB88-vdW": [-17.0, -11.7, -8.0], "RPBE": [-15.0, -10.0, -6.6], "range": [3.8, 3.2, 2.6], "range_without_RPBE": [2.1, 1.8, 1.5]}}}, "in_rev-vdW-DF2": {"apart": {"NO*": "N to 2 Si; O to 1 Si", "N*": "N to 1 Mo and 2 Si", "O*": "O to 1 Mo and 2 Si"}, "along_the_path": {"before": {"eV_against_the_top_on_the_structures_mesh": -0.15, "parting_N1–O2_Å": 1.46, "bonded": "N to 2 Si; O to 1 Si"}, "top": {"eV_against_the_top_on_the_structures_mesh": 0.0, "parting_N1–O2_Å": 1.78, "bonded": "N to 2 Si; O to 1 Si"}, "after": {"eV_against_the_top_on_the_structures_mesh": -2.07, "parting_N1–O2_Å": 4.05, "bonded": "N to 1 Mo and 2 Si; O to 1 Si"}}, "at_the_top": {"bonds_to_the_slab_Å": {"N1–Si(s)": [1.73, 1.79], "O2–Si(s)": [1.66]}, "bader_charge_e": -2.56, "bader_charges_e": {"N1": -1.47, "O2": -1.08}, "work_function_eV": {"clean": 4.58, "with_it": 4.94}, "largest_move_of_a_slab_atom_Å": 0.45, "wavenumbers_cm-1": "394i 177 247 474 628 717", "structure_Å": "N1 0.00 0.00 0.90; O2 1.67 -0.38 1.37; Si(s) -0.35 -1.08 -0.41; Si(s) -0.52 1.51 0.09; Si(s) 2.31 -1.29 0.15"}}, "doubts": ["Some of these results are doubtful; see the notes after them."], "notes_on_the_results": {"doubts": ["NO* moves distant atoms of the slab by up to 0.44 Å, so its energy may include a change of the face itself.", "N* moves distant atoms of the slab by up to 0.46 Å, so its energy may include a change of the face itself.", "The top moves distant atoms of the slab by up to 0.41 Å, so its energy may include a change of the face itself."]}, "run_times": ["a search for a fragment's poses with the learned potential PET-MAD (86 atoms): 250 s on 16 vCPUs (AMD EPYC).", "a search for a step's saddles with the learned potential PET-MAD (86 atoms): 1,129 s on 16 vCPUs (AMD EPYC).", "rev-vdW-DF2 search for a saddle and its ends in our DFT code, with the learned potential PET-MAD choosing the steps, 2 runs (86 atoms): 376 to 1,514 s each on 16 vCPUs (AMD EPYC).", "rev-vdW-DF2 relaxation of a slab in our DFT code (84 atoms): 23 s on 16 vCPUs (AMD EPYC).", "rev-vdW-DF2 single point on a slab in our DFT code, with a search for lower electronic states, 3 runs (84 to 86 atoms): 14 to 235 s each on 16 vCPUs (AMD EPYC).", "r²SCAN+rVV10 single point on a slab in our DFT code, with a search for lower electronic states, 2 runs (84 to 86 atoms): 67 to 166 s each on 16 vCPUs (AMD EPYC).", "optB88-vdW single point on a slab in our DFT code, with a search for lower electronic states, 2 runs (84 to 86 atoms): 36 to 38 s each on 16 vCPUs (AMD EPYC).", "RPBE single point on a slab in our DFT code, with a search for lower electronic states, 2 runs (84 to 86 atoms): 15 to 34 s each on 16 vCPUs (AMD EPYC).", "searches for saddles and their ends with a learned potential, and not DFT (86 atoms): 21 s on one shared H100.", "rev-vdW-DF2 force constants of an adsorbate by finite differences in our DFT code (86 atoms): 167 s on 16 vCPUs (AMD EPYC)."]}